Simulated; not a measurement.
{"formula": "Pd5SnP", "space_group": "P4/mmm", "property": "phonon-limited electrical resistivity", "method": {"name": "Harmonic phonons and their coupling to the electrons by linear response in r²SCAN, without spin–orbit coupling, and then the Boltzmann equation, whose result our own script scales to the converged plasma energy", "program": "dft", "known_error": "In our tests it gave 0.35 to 1.6 times the measured resistivities of 37 compounds, and typically 0.85 times."}, "notes": ["The mesh of phonons stands for a supercell 12 Å wide. The electrons' smearing of 0.4 eV, with which the phonons were calculated, can hide a weak charge-density wave. For the sums over the Fermi surface, the phonons and their coupling were interpolated onto a much denser mesh.", "The resistivity that is given without an axis is the inverse of the conductivity's mean over directions, the mean free path is a mean too, and the plasma energy a root mean square.", "The mean free path isn't scaled to the converged plasma energy, and its convergence with the mesh for the Fermi surface wasn't checked. With an eighth of the points on the mesh for the Fermi surface, the resistivity comes out within 1%, and the wire's differs by under 1%. The full mesh's density of states is within 3% of the converged one. The phonons' own mesh wasn't refined. At q = (0.5, 0, 0), q = (0.5, 0, 0.5), q = (0.5, 0.5, 0) and q = (0.5, 0.5, 0.5) in the reciprocal axes of the cell that is given, where a distortion would double the primitive cell, the phonons are merely interpolated, so an instability there could be missed.", "In our tests on 20 superconductors, λ in r²SCAN was typically 1.5 times the value inferred from experiment."], "values": {"resistivity_300K_microohm_cm": 20, "resistivity_by_axis_300K_microohm_cm": {"a": 22, "c": 18}, "resistivity_rise_300K_percent_per_K": 0.36, "resistivity_77K_microohm_cm": 3.7, "resistivity_of_8nm_wire_along_best_of_three_axes_300K_microohm_cm": 36, "current_weighted_mean_free_path_300K_nm": 8.5, "drude_lifetime_300K_fs": 11, "electronic_thermal_conductivity_by_wiedemann_franz_300K_W_per_m_K": 36, "plasma_energy_eV": 4.6, "plasma_energy_by_axis_eV": {"a": 4.5, "c": 4.9}, "root_mean_square_fermi_speed_1e6_m_per_s": 0.54, "states_of_both_spins_at_fermi_level_per_eV_per_atom": 0.43, "electron_phonon_coupling_lambda": 0.36, "transport_electron_phonon_coupling": 0.4, "phonon_energy_below_which_half_of_the_transport_coupling_lies_meV": 12, "phonon_energy_below_which_half_of_the_resistivity_at_77K_lies_meV": 9.7}, "structure": {"cell": {"a": 3.958, "c": 6.969}, "sites": [["Pd", "1a", 0, 0, 0], ["Pd", "4i", 0, 0.5, 0.2989], ["Sn", "1c", 0.5, 0.5, 0], ["P", "1b", 0, 0, 0.5]], "relaxed_in": "r²SCAN", "starting_structure": "a calculated one from the Materials Project"}, "ground_state": {"method": "r²SCAN", "program": "dft", "energy_above_hull_meV_per_atom": 0, "magnetic_order": "none"}, "notes_on_the_results": {"notes": ["In μΩ cm, the resistivity is 1207 times the transport coupling, λ_tr, over the square of the plasma energy in eV, times 0.97 for how fully 300 K excites the phonons, and times 0.94 for the rest: the current favours the states that scatter least, and the bands change within kT of the Fermi level. The rise with temperature and the value at 77 K are by Ziman's formula, which at 77 K lay 10 to 80% above the full Boltzmann equation in our tests.", "The wire is a square one along c, the best of three directions at right angles, whose walls scatter every electron diffusely. Wires in other directions may differ: in our two tests on cubic metals, they gave up to 7% more in NiAl, and about twice as much in ReO₃."]}, "run_times": {"this_property": ["r²SCAN single point, 2 runs (7 atoms): 7 s (96 k-points) and 15 s (810 k-points) on 4 vCPUs (AMD EPYC).", "r²SCAN relaxation (7 atoms, 384 k-points, 4 steps): 15 s on 4 vCPUs (AMD EPYC).", "r²SCAN DFPT electron–phonon coupling with its ground state, Boltzmann resistivity and Eliashberg equations (7 atoms, 486 k-points, 18-point q-mesh, 9,216-point fine k- and q-mesh): 7.9 min on 60 vCPUs (Intel Xeon).", "Together these used 7.9 vCPU-hours."]}}